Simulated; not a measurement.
{"formula": "Sn2SeS3", "space_group": "Pm", "property": "Seebeck coefficient against doping and temperature", "of": {"carriers": "holes"}, "method": {"name": "Boltzmann equation at a constant relaxation time, on r²SCAN's bands with spin–orbit coupling and without rVV10", "program": "The DFT code and BoltzTraP2 26.3.1", "known_error": "In our only tests with gaps over 1 eV in r²SCAN, on three oxides and TiCoSb, whose gaps reach 2.2 eV, it fell short of all 14 measured coefficients, typically by a third."}, "notes": ["BoltzTraP2 interpolated the bands from 598 k-points that symmetry leaves distinct, and misses further points near the edges by about 2 meV.", "Each mass is that of one parabolic band with as many holes and the same conductivity or Seebeck coefficient.", "While one sign of carrier conducts, the coefficient depends on how the relaxation time changes with energy, and not on its length. The second set of values has scattering in proportion to the density of states, which in doped crystals missed measurements by more, nearly always falling short, and sometimes had the wrong sign.", "Doping only moves the Fermi level in the static crystal's bands, which is crude at 10²¹ per cm³. Phonon drag and polarons are left out, and whether the crystal can be so doped or so heated isn't calculated.", "The remaining notes are on the crystal's structure and ground state.", "The gap in r²SCAN+rVV10 is typically 20 to 30% too narrow, by our tests."], "caution": "Some of these results are doubtful; see the notes after them.", "values": {"net_doping_per_cm3": [1e+18, 1e+19, 1e+20, 1e+21], "seebeck_coefficient_microvolt_per_K": {"300 K": [562, 364, 176, 61], "600 K": [670, 472, 280, 128], "900 K": [718, 550, 355, 184]}, "seebeck_coefficient_with_scattering_by_density_of_states_microvolt_per_K": {"300 K": [508, 310, 119, -13], "600 K": [592, 394, 198, 35], "900 K": [609, 457, 261, 85]}, "seebeck_coefficient_by_axis_microvolt_per_K": {"best conducting": {"300 K": [561, 364, 175, 44], "600 K": [654, 456, 262, 98], "900 K": [700, 520, 324, 146]}, "second": {"300 K": [563, 366, 184, 103], "600 K": [710, 512, 322, 175], "900 K": [777, 598, 402, 224]}, "third": {"300 K": [572, 374, 187, 154], "600 K": [776, 579, 392, 248], "900 K": [714, 676, 481, 293]}}, "conductivity_over_relaxation_time_1e18_per_ohm_m_s": {"300 K": [0.033, 0.33, 3.1, 18], "600 K": [0.023, 0.23, 2.2, 16], "900 K": [0.017, 0.17, 1.6, 13]}, "conductivity_over_relaxation_time_by_axis_1e18_per_ohm_m_s": {"best conducting": {"300 K": [0.081, 0.81, 7.7, 41], "600 K": [0.054, 0.53, 5.0, 32], "900 K": [0.035, 0.35, 3.4, 25]}, "second": {"300 K": [0.015, 0.15, 1.4, 11], "600 K": [0.012, 0.12, 1.2, 11], "900 K": [0.011, 0.11, 1.1, 11]}, "third": {"300 K": [0.0031, 0.031, 0.3, 2.6], "600 K": [0.0033, 0.033, 0.33, 3.8], "900 K": [0.0046, 0.042, 0.43, 4.8]}}, "undoped_seebeck_coefficient_microvolt_per_K": {"900 K": -441}, "undoped_seebeck_coefficient_with_scattering_by_density_of_states_microvolt_per_K": {"900 K": -569}, "undoped_seebeck_coefficient_by_axis_microvolt_per_K": {"best conducting": {"900 K": -257}, "second": {"900 K": -797}, "third": {"900 K": -167}}, "undoped_conductivity_over_relaxation_time_1e18_per_ohm_m_s": {"900 K": 0.0049}, "undoped_conductivity_over_relaxation_time_by_axis_1e18_per_ohm_m_s": {"best conducting": {"900 K": 0.0072}, "second": {"900 K": 0.0054}, "third": {"900 K": 0.0022}}, "undoped_carriers_of_each_sign_per_cm3": {"900 K": 7.4e+16}, "fermi_level_below_the_valence_band_top_eV": {"300 K": [-0.11, -0.05, 0.02, 0.15], "600 K": [-0.28, -0.16, -0.04, 0.12], "900 K": [-0.49, -0.31, -0.13, 0.07]}, "conductivity_mass_in_electron_masses": {"300 K": [0.85, 0.86, 0.9, 1.5], "600 K": [1.2, 1.2, 1.3, 1.8], "900 K": [1.7, 1.7, 1.7, 2.1]}, "seebeck_mass_in_electron_masses": {"300 K": [1.7, 1.7, 1.7, 2.1], "600 K": [2.0, 2.0, 2.0, 2.5], "900 K": [2.4, 2.4, 2.4, 2.8]}, "highest_power_factor_over_relaxation_time_1e10_W_per_m_K2_s": {"300 K": 9.9, "600 K": 26, "900 K": 46}, "doping_at_that_power_factor_per_cm3": {"300 K": 1e+20, "600 K": 1e+21, "900 K": 1e+21}, "seebeck_coefficient_at_that_power_factor_microvolt_per_K": {"300 K": 154, "600 K": 128, "900 K": 184}, "gap_of_these_bands_eV": 1.32}, "structure": {"cell": {"a": 6.049, "b": 3.703, "c": 6.408, "beta": 89.96}, "sites": [["Sn", "1a", 0, 0, 0], ["Sn", "1b", 0.003, 0.5, 0.4965], ["Se", "1a", 0.7362, 0, 0.664], ["S", "1a", 0.2435, 0, 0.3305], ["S", "1b", 0.2413, 0.5, 0.8322], ["S", "1b", 0.7616, 0.5, 0.1664]], "relaxed_in": "r²SCAN+rVV10", "starting_structure": "a calculated one from the Open Quantum Materials Database"}, "ground_state": {"method": "r²SCAN+rVV10", "program": "dft", "energy_above_hull_meV_per_atom": 6, "magnetic_order": "none"}, "notes_on_the_results": {"notes": ["The undoped crystal's own electrons and holes change the coefficient by 10 μV/K or more up to 10¹⁸ per cm³ at 900 K, and the second set's often at heavier doping and lower temperature too. Those values hang on the gap, and on giving electrons and holes the same relaxation time. r²SCAN usually makes a gap too narrow. HSE06 gives these bands a gap of 1.75 eV.", "The bands have a gap of 1.32 eV, against a gap of 1.35 eV without spin–orbit coupling.", "Within 0.3 eV of their top, the valence bands have maxima at the zone-boundary point k = (0, 0, 0.5) (one valley), at a point near k = (0, 0.03, 0.07) (2 valleys, in one spin–orbit branch, 0.20 eV lower) and at a point near k = (0.03, 0.15, 0.15) (4 valleys, in one spin–orbit branch, 0.29 eV lower). Here k is in the reciprocal axes of the conventional cell. Valleys with a barrier of under 15 meV between them count as one. Where the coupling parts the spins, a valley that is named for a point may lie beside it.", "The undoped values hang on the gap, and the coefficient above all on the assumption that electrons and holes have the same relaxation time. At 900 K they hold only for a perfect crystal, since a real one's defects can outnumber so few carriers. At 300 and 600 K the gap is too wide for the sums to give them.", "The values without an axis are for grains of all orientations side by side. In so low a symmetry the axes are the conductivity's principal ones, which are found anew at each doping and temperature. It can conduct under 5% as well along the third as it does at best, so the coefficient there is of little use, and a few carriers of the other sign can set it.", "The highest power factor is sought among the dopings of 10¹⁷ to 10²¹ per cm³ that give the coefficient the carriers' own sign, and leave the Fermi level within 0.5 eV of the gap. At 600 and 900 K it is still rising at one of those limits."]}, "run_times": {"this_property": ["r²SCAN single point, 2 runs (6 atoms): 8 s (60 k-points) and 14 s (240 k-points) on 4 vCPUs (AMD EPYC).", "r²SCAN single point with band energies, 3 runs (6 atoms, 60 k-points): from 13 s (bands at 45 k-points) to 19 s (bands at 139 k-points) on 4 vCPUs (AMD EPYC), summing to 46 s.", "r²SCAN+SOC single point with band energies, 3 runs (6 atoms, 60 k-points): from 21 s (bands at 78 k-points) to 33 s (bands at 300 k-points) on 16 vCPUs (Intel Xeon), summing to 86 s.", "BoltzTraP2, band interpolation and Boltzmann transport (6 atoms, 18 bands, 598 irreducible k-points): 11 s on 4 vCPUs (AMD EPYC).", "BoltzTraP2, band interpolation and search for valleys (6 atoms, 18 bands, 598 irreducible k-points): 6 s on 4 vCPUs (AMD EPYC).", "Together these used 29 vCPU-minutes."]}}